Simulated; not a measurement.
{"material": "amorphous La₀.₅Ta₀.₅O₁.₇₁N₀.₁₉ on InGaAs₂", "family": "amorphous insulators on silicon, germanium and other cubic channels", "design": {"channel": "InGaAs2", "host": "Ta", "guest": "La", "share": 0.5, "nitrogen": 0.1}, "what": "one cell of amorphous La₀.₅Ta₀.₅O₁.₇₁N₀.₁₉", "formula": "La16Ta16N6O55", "method": "Quenched from the melt with the learned potential PET-MAD, which also gave the vibrations, and relaxed with its cell in r²SCAN (our DFT code). The gap with vibrations is from one snapshot, so its difference from the gap at rest is noisy. A gap is at Γ. It passes over one filled level for every 20 anions, and up to as many empty ones that are spread over fewer than ten atoms. The optical permittivity is from r²SCAN in VASP.", "check_against_measurements": {"summary": "This method failed its check, against internal photoemission from one group on 12 channels and photoemission from seven groups on silicon. Between channels, a change in the insulator's conduction edge over the channel's valence edge was 0.68 eV off (root mean square), where 0.5 was allowed and predicting no change gives 0.70. A change of insulator was 0.69 eV off for electrons, against 0.64, and 0.87 for holes, against 0.92. Without silica, both were about twice as far off as predicting no change. Against internal photoemission, the conduction edges of insulators other than silica lay 0.5 eV too low on silicon, on average, and 0.5 eV too high on germanium. Barriers for holes were 0.7 eV too high on average, and Al₂O₃'s and HfO₂'s on silicon 0.9 to 2.3 eV too high. Nine of the alloy channels weren't compared, SiGe among them. The channel's gap, which the barrier for electrons subtracts, is unchecked, as are the density, the permittivity and the bonds.", "properties": {}}, "caveats": ["By our own rule, a cell is partly crystallised if its cations' strongest Bragg peak is over half a perfect crystal's. Glassy ones have 0.15 to 0.4 of it, and some lie between.", "The hybrid's gaps of these glasses can miss those of real films by about 2 eV either way. Silica's is 9.9 eV against a measured 8.9 (Afanas'ev and Stesmans, 2000)."], "quench_ps": 13.8, "partly_crystallised": false, "density_g_cm3": 6.811, "optical_permittivity_zz": 4.146, "gap_ev": {"r2scan": 3.853, "hse06": 4.793, "dielectric_dependent_pbe0": 5.478, "dielectric_dependent_pbe0_with_vibrations": 4.829}, "cations": {"La": {"anions_around": 7.125, "median_bond_angstrom": 2.514}, "Ta": {"anions_around": 5.312, "median_bond_angstrom": 1.957}}, "largest_force_left_ev_angstrom": 0.057, "structure_from_learned_potential": {"lattice_angstrom": [[11.435, 0.0, 0.0], [0.0, 11.435, 0.0], [0.0, 0.0, 11.435]], "sites_fractional": [["O", 0.74, 0.9957, 0.3759], ["N", 0.1205, 0.2181, 0.3534], ["O", 0.9374, 0.2827, 0.1815], ["Ta", 0.6491, 0.9709, 0.2392], ["Ta", 0.4277, 0.8598, 0.375], ["Ta", 0.2099, 0.0066, 0.839], ["O", 0.9433, 0.2541, 0.667], ["N", 0.8843, 0.7645, 0.2232], ["La", 0.7523, 0.2612, 0.0515], ["O", 0.7798, 0.6013, 0.7772], ["O", 0.6746, 0.3907, 0.5906], ["Ta", 0.218, 0.5726, 0.846], ["La", 0.7094, 0.6282, 0.5831], ["La", 0.4607, 0.695, 0.0384], ["O", 0.6742, 0.8762, 0.0947], ["O", 0.5341, 0.2605, 0.989], ["O", 0.9936, 0.9341, 0.406], ["La", 0.8984, 0.4263, 0.7688], ["O", 0.8192, 0.8383, 0.8797], ["Ta", 0.5173, 0.1613, 0.8637], ["La", 0.1494, 0.9083, 0.5452], ["O", 0.3698, 0.7039, 0.4449], ["O", 0.2763, 0.5772, 0.6594], ["O", 0.1324, 0.1637, 0.8095], ["O", 0.7333, 0.1015, 0.1726], ["O", 0.6819, 0.3792, 0.232], ["O", 0.5046, 0.8868, 0.5247], ["La", 0.8099, 0.3892, 0.4169], ["O", 0.436, 0.5115, 0.1452], ["N", 0.2636, 0.4258, 0.8965], ["O", 0.6256, 0.8001, 0.3094], ["N", 0.2674, 0.9205, 0.7191], ["O", 0.4418, 0.3071, 0.2649], ["O", 0.0737, 0.524, 0.7604], ["Ta", 0.8853, 0.8644, 0.7301], ["Ta", 0.5312, 0.4373, 0.2585], ["La", 0.3415, 0.1583, 0.3766], ["La", 0.0759, 0.5667, 0.55], ["O", 0.88, 0.507, 0.5752], ["O", 0.5137, 0.5138, 0.399], ["O", 0.605, 0.9105, 0.7589], ["Ta", 0.6375, 0.8979, 0.9235], ["O", 0.839, 0.0258, 0.7103], ["Ta", 0.0675, 0.3462, 0.2619], ["Ta", 0.7353, 0.6962, 0.2443], ["O", 0.0442, 0.9551, 0.1807], ["O", 0.3622, 0.6678, 0.8645], ["O", 0.4596, 0.2936, 0.7686], ["O", 0.7781, 0.8208, 0.6154], ["O", 0.5116, 0.6238, 0.6226], ["O", 0.3624, 0.1031, 0.8756], ["Ta", 0.0689, 0.2145, 0.5217], ["La", 0.269, 0.9562, 0.157], ["O", 0.2336, 0.1685, 0.5539], ["O", 0.1873, 0.4212, 0.1794], ["N", 0.4933, 0.0006, 0.2775], ["O", 0.1443, 0.6499, 0.9672], ["N", 0.2868, 0.9422, 0.3836], ["O", 0.2812, 0.1512, 0.1644], ["O", 0.478, 0.8866, 0.9542], ["O", 0.1036, 0.7211, 0.4048], ["La", 0.438, 0.7953, 0.7232], ["O", 0.7478, 0.4405, 0.9427], ["O", 0.6207, 0.7167, 0.9109], ["La", 0.9172, 0.0873, 0.2868], ["O", 0.0017, 0.4583, 0.3586], ["O", 0.2548, 0.506, 0.4337], ["O", 0.9081, 0.218, 0.4438], ["O", 0.6158, 0.164, 0.7178], ["O", 0.0123, 0.7818, 0.6711], ["O", 0.8947, 0.6334, 0.9944], ["Ta", 0.5497, 0.2926, 0.6167], ["O", 0.1412, 0.7608, 0.1789], ["La", 0.2576, 0.3165, 0.717], ["O", 0.6701, 0.6167, 0.1135], ["Ta", 0.3838, 0.5552, 0.5303], ["O", 0.8903, 0.2134, 0.8894], ["O", 0.0391, 0.0688, 0.6064], ["O", 0.6468, 0.0692, 0.9314], ["O", 0.0269, 0.9656, 0.8278], ["Ta", 0.7496, 0.6045, 0.941], ["La", 0.6639, 0.0057, 0.5709], ["Ta", 0.9651, 0.1287, 0.7708], ["La", 0.2515, 0.6186, 0.2686], ["O", 0.3882, 0.7771, 0.2188], ["La", 0.0192, 0.7982, 0.0056], ["O", 0.7531, 0.5938, 0.3675], ["O", 0.4153, 0.3854, 0.5716], ["O", 0.5408, 0.1856, 0.4967], ["O", 0.2067, 0.91, 0.9697], ["La", 0.3299, 0.3169, 0.0668], ["O", 0.1108, 0.3632, 0.5774], ["Ta", 0.0257, 0.8199, 0.2904]]}, "structure_after_r2scan": {"lattice_angstrom": [[11.197, 0.001, -0.036], [0.001, 11.538, -0.048], [-0.036, -0.048, 11.477]], "sites_fractional": [["O", 0.7475, 0.0073, 0.3886], ["N", 0.1122, 0.2163, 0.3418], ["O", 0.9387, 0.2803, 0.1646], ["Ta", 0.6576, 0.9774, 0.2538], ["Ta", 0.4301, 0.8554, 0.3757], ["Ta", 0.2093, 0.0003, 0.8448], ["O", 0.9688, 0.2664, 0.6698], ["N", 0.8994, 0.7541, 0.2258], ["La", 0.7427, 0.2572, 0.0403], ["O", 0.7787, 0.6161, 0.7667], ["O", 0.6843, 0.3865, 0.6163], ["Ta", 0.218, 0.5715, 0.8399], ["La", 0.7147, 0.6469, 0.5653], ["La", 0.4541, 0.6833, 0.0351], ["O", 0.7051, 0.8791, 0.1108], ["O", 0.5307, 0.2449, 0.9708], ["O", 0.0003, 0.9398, 0.3986], ["La", 0.8722, 0.4261, 0.7539], ["O", 0.8121, 0.8435, 0.8901], ["Ta", 0.5164, 0.1275, 0.8544], ["La", 0.1468, 0.9178, 0.5475], ["O", 0.3909, 0.695, 0.4372], ["O", 0.2771, 0.6017, 0.652], ["O", 0.1331, 0.1584, 0.819], ["O", 0.7329, 0.1078, 0.181], ["O", 0.6802, 0.3768, 0.2251], ["O", 0.5016, 0.8905, 0.5298], ["La", 0.8011, 0.3909, 0.4157], ["O", 0.4388, 0.5152, 0.1602], ["N", 0.2814, 0.4315, 0.8906], ["O", 0.643, 0.8081, 0.3184], ["N", 0.2689, 0.9219, 0.7202], ["O", 0.44, 0.2987, 0.2584], ["O", 0.0819, 0.5045, 0.7483], ["Ta", 0.8751, 0.8724, 0.7391], ["Ta", 0.53, 0.4292, 0.2672], ["La", 0.3377, 0.1495, 0.3673], ["La", 0.0795, 0.5636, 0.5413], ["O", 0.8768, 0.5157, 0.5624], ["O", 0.5271, 0.4842, 0.42], ["O", 0.5541, 0.962, 0.7983], ["Ta", 0.6399, 0.9025, 0.9555], ["O", 0.8295, 0.0317, 0.7158], ["Ta", 0.0649, 0.3467, 0.251], ["Ta", 0.7394, 0.7032, 0.2332], ["O", 0.0449, 0.9501, 0.1715], ["O", 0.3558, 0.6786, 0.8609], ["O", 0.4259, 0.2242, 0.7435], ["O", 0.7449, 0.8356, 0.6384], ["O", 0.5234, 0.6303, 0.6241], ["O", 0.3544, 0.0835, 0.9071], ["Ta", 0.0654, 0.2149, 0.5122], ["La", 0.2957, 0.9475, 0.139], ["O", 0.2242, 0.1498, 0.5411], ["O", 0.1932, 0.4146, 0.1733], ["N", 0.4969, 0.0009, 0.2893], ["O", 0.1377, 0.6378, 0.9623], ["N", 0.2825, 0.9296, 0.3765], ["O", 0.2837, 0.1408, 0.1624], ["O", 0.4861, 0.8903, 0.0166], ["O", 0.1119, 0.7218, 0.4061], ["La", 0.4436, 0.7969, 0.7228], ["O", 0.7316, 0.4514, 0.9275], ["O", 0.6088, 0.7349, 0.899], ["La", 0.9287, 0.09, 0.2763], ["O", 0.9971, 0.4575, 0.3481], ["O", 0.2666, 0.5037, 0.4335], ["O", 0.8992, 0.2216, 0.4423], ["O", 0.6326, 0.1787, 0.73], ["O", 0.9927, 0.7883, 0.6634], ["O", 0.8896, 0.6324, 0.9883], ["Ta", 0.5484, 0.2923, 0.6304], ["O", 0.1561, 0.7602, 0.1765], ["La", 0.238, 0.3158, 0.7208], ["O", 0.6663, 0.6334, 0.0978], ["Ta", 0.3922, 0.5554, 0.5365], ["O", 0.8813, 0.2229, 0.8768], ["O", 0.0234, 0.0733, 0.6047], ["O", 0.6629, 0.0671, 0.9525], ["O", 0.02, 0.9676, 0.8257], ["Ta", 0.7426, 0.6134, 0.9286], ["La", 0.6587, 0.0188, 0.5737], ["Ta", 0.9652, 0.133, 0.767], ["La", 0.2582, 0.6141, 0.2687], ["O", 0.4022, 0.7712, 0.2197], ["La", 0.0182, 0.7934, 0.0111], ["O", 0.7429, 0.5925, 0.3487], ["O", 0.4162, 0.4005, 0.6106], ["O", 0.5435, 0.1984, 0.5017], ["O", 0.203, 0.8931, 0.9654], ["La", 0.3363, 0.2997, 0.0594], ["O", 0.1245, 0.3614, 0.5512], ["Ta", 0.0401, 0.8222, 0.2887]]}, "run_times": ["r²SCAN and HSE06 on the channel's crystal in our DFT code (8 atoms): 279 s on 16 vCPUs (AMD EPYC).", "melt, quench and vibrations of the glass with PET-MAD, 6 runs (93 atoms): 976 to 1,586 s each on 4 vCPUs (Intel Xeon).", "r²SCAN relaxation of the glass in our DFT code, 6 runs (93 atoms): 315 to 918 s each on 16 vCPUs (Intel Xeon).", "levels of the glass in our DFT code, once with HSE06 and twice with dielectric-dependent PBE0, 6 runs (93 atoms): 209 to 682 s each on 16 vCPUs (AMD EPYC, Intel Xeon).", "melt and quench of the insulator on the channel with PET-MAD, 10 runs (233 atoms): 762 to 1,002 s each on 16 vCPUs (AMD EPYC, Intel Xeon).", "r²SCAN relaxation of the stack in our DFT code, 10 runs (233 atoms): 373 to 874 s each on 16 vCPUs (Intel Xeon)."]}